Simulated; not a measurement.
{"formula": "Cs4La3CeS8", "space_group": "R-3m", "property": "refractive index and optical absorption", "method": {"name": "r²SCAN+rVV10 by independent particles, moved to HSE06's gap, without excitons, local fields, phonons or spin–orbit coupling", "program": "dft", "known_error": "We have no test on magnets, and in our tests on 54 other crystals with direct gaps over 1.2 eV, it missed the refractive index measured below the gap by 3% on average."}, "notes": ["Spin–orbit coupling, which is left out, splits a partly filled f shell, and may change the gap and this spectrum markedly.", "The onsets share the error of HSE06's gap. We have no test on such magnets, and in our tests on 44 magnetic insulators of 3d metals HSE06 missed the measured gap by 0.7 eV on average.", "The remaining notes are on the crystal's structure and ground state.", "r²SCAN leaves the 4f electron of trivalent Ce at the Fermi level, which can make an insulator a metal. A partly filled 4f shell has several states in r²SCAN, and a calculation can end in one that is up to 0.1 eV per atom above the lowest.", "Beside the open 4f shell of trivalent Ce, Eu or Yb, the gap in r²SCAN+rVV10 usually opens at the 4f levels, and was 4 to 8 times too narrow in our tests on five oxides.", "r²SCAN+rVV10 can choose the wrong magnetic order, or give one to a crystal that really has none."], "caution": "Some of these results are doubtful; see the notes after them.", "values": {"refractive_index_at_long_wavelengths": 1.99, "electronic_permittivity": 3.95, "refractive_index_at_589_nm": 2.04, "refractive_index_at_589_nm_by_polarisation": {"across c": 2.06, "along c": 1.99}, "birefringence_at_long_wavelengths": 0.062, "birefringence_at_589_nm": 0.07, "abbe_number": 28, "onset_of_direct_absorption_at_1_per_μm_eV": 5.1, "onset_above_band_gap_eV": 2.18, "onset_of_direct_absorption_at_10_per_μm_eV": 5.22, "direct_absorption_at_589_nm_per_μm": 0, "efficiency_of_an_ideal_solar_cell_0.5_μm_thick_by_direct_absorption_percent": 1.5}, "structure": {"cell": {"a": 8.595, "c": 24.093}, "sites": [["Cs", "3a", 0, 0, 0], ["Cs", "9e", 0.5, 0, 0], ["La", "9d", 0.5, 0, 0.5], ["Ce", "3b", 0, 0, 0.5], ["S", "6c", 0, 0, 0.2299], ["S", "18h", 0.1654, 0.8346, 0.5629]], "relaxed_in": "r²SCAN+rVV10", "starting_structure": "a calculated one from the Alexandria database"}, "ground_state": {"method": "r²SCAN+rVV10", "program": "dft", "energy_above_hull_meV_per_atom": 2, "magnetic_order": "ferromagnetic", "kind_of_order_is_decided_in_this_method": false}, "notes_on_the_results": {"notes": ["Every transition is moved up by 2.18 eV, which makes the least direct gap 2.92 eV, as in HSE06. That is also its band gap. The calculated cell is nearly 4 copies of a smaller one, whose bands it folds together, so the least direct gap here may be an indirect gap of that smaller cell.", "The transition across r²SCAN+rVV10's least direct gap, at Γ in this cell's folded zone, is weak: its Kane energy 2|p|²/m is 0.02 eV, as a mean over polarisations (0.03 across c and 0.02 along c). That is summed over the 3 transitions within about 0.03 eV of the lowest. The first transition at that point whose mean Kane energy is 1 eV or more lies 2.20 eV higher.", "Direct absorption that is under 1 per μm, but can still matter in a thick piece, begins at the least direct gap of 2.92 eV.", "Some polarisation reaches 1 per μm at 4.06 eV, but from 4.09 to 5.08 eV none does, and only at 5.11 eV do they all. By axis, it is first reached at 4.06 eV across c and 5.09 eV along c. In between, the strongest absorption falls back to 0.04 per μm, at 4.84 eV.", "Up to 10 eV, the mean ε₂, smoothed by 0.1 eV, has peaks of 5.2 at 6.8 eV and 8.6 at 9.3 eV.", "Sunlight (AM1.5G) offers 2.3 mA/cm² above the band gap of 2.92 eV, of which a film 500 nm thick on a mirror, with no reflection at its front, absorbs 0.6. With only the radiative loss of a perfect absorber with that gap, a film's efficiency would be 1.5%. That is as uncertain as the absorption near the edge.", "The shift exceeds the gap that it corrects, so the strength of the absorption near the edge is uncertain. Where that absorption is strong, the index is uncertain too, even at long wavelengths. In a magnet one shift for all transitions is crude, and those within an ion's own shell, which colour many such crystals, are missing. r²SCAN+rVV10 misplaces the f levels of La and Ce, so the transitions from or to them are unreliable.", "A weaker band lies below the main absorption, and the onset at 1 per μm may be either's.", "The remaining notes are on the crystal's structure and ground state.", "The magnetic order is undecided, since the lowest states are too close to rank with confidence. The spins lie 8.6 Å or more apart and hardly couple, so they would be paramagnetic at all but the lowest temperatures."]}, "run_times": {"this_property": ["HSE06 single point with band energies (16 atoms, 16 k-points, bands at 2 k-points, spin-polarised): 3.1 min on 16 vCPUs (Intel Xeon).", "r²SCAN+rVV10 single point with independent-particle optics, 2 runs (16 atoms, 108 k-points, spin-polarised): 68 s (1 k-point for the optics, 75 empty bands) and 62 min (137 empty bands, k·p interpolation between the k-points) on 16 vCPUs (Intel Xeon).", "Together these used 18 vCPU-hours."]}}